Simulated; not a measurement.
{"formula": "BaNi2In2", "space_group": "C2/m", "property": "Bader charges", "method": {"name": "r²SCAN, with Bader's analysis of the density", "program": "our DFT code", "known_error": "In our tests on over 100 crystals, our DFT code's and VASP's mean charges of an element differed by 0.01 e in the median, and by about 0.3 e at most, in perchlorates, where our DFT code's match a calculation with all the electrons."}, "notes": ["A Bader charge is not an oxidation state: in a salt it's usually smaller, and in an alloy it also counts how the atoms share the space.", "Our own script averages the atoms' charges, and gives any maximum of the density on a bond between two like atoms of a non-metal or metalloid to those atoms.", "Electrons between the atoms, as in an electride, count as an atom's unless the density has a maximum there."], "values": {"mean_charges_e": {"Ba": 1.2, "Ni": -0.54, "In": -0.06}, "mean_basin_volumes_Å3": {"Ba": 26.9, "Ni": 17.2, "In": 26.2}}, "structure": {"cell": {"a": 10.989, "b": 4.278, "c": 4.99, "beta": 103.99}, "sites": [["Ba", "2a", 0, 0, 0], ["Ni", "4i", 0.2552, 0, 0.8743], ["In", "4i", 0.3375, 0, 0.4139]], "relaxed_in": "r²SCAN", "starting_structure": "a calculated one from the Alexandria database"}, "ground_state": {"method": "r²SCAN", "program": "our DFT code", "energy_above_hull_meV_per_atom": 107, "magnetic_order": "none"}, "run_times": {"this_property": ["Our DFT code, r²SCAN single point with Bader charges (5 atoms, 864 k-points): 37 s on 4 vCPUs (AMD EPYC)."]}}